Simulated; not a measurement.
{"film": "amorphous In–Ga–Zn oxide (In:Ga:Zn = 1:3:2)", "defect": "an oxygen vacancy", "method": "Plane-wave PAW DFT in VASP 6.6.1, with the potentials In_d, Ga_d_GW, Zn, O and H, at 450 eV, in a periodic amorphous cell of about 72 metal atoms, made self-consistent at the one k-point (¼, ¼, ¼). Each run begins with a rough one in PBEsol, which in a charged cell gives a BRMIX warning, as it starts from neutral atoms. Every run is a single point at a structure that r²SCAN relaxed in our DFT code, in a cell that a learned potential had quenched. A defect's structure is a minimum from a search about one site. It needn't be the lowest there, nor its charge the stable one. The cell has one defect for about 100 O, and a uniform background cancels any charge. Its O are matched to the perfect film's by the least movement, which also names any vacant site, and a distance from the defect is from the nearest of that site and its H. The O K edge is the absorption of X-rays by one O's 1s electron, in the dipole approximation, as the mean of three polarisations. The cell is made self-consistent, without spin, with a whole 1s electron or half of one taken from that O and from the cell, in the meta-GGA r²SCAN or LAK. With that density held, the empty levels are found at four special k-points. A line's energy is its level, plus the cost in total energy of the whole hole in the same functional, plus one constant for each method, which puts crystalline ZnO's highest peak at 537.6 eV, the median of seven published spectra, which span 1.1 eV. Lines are Gaussians, 1 eV wide at half height, and there are no vibrations or excitations of a second electron. Everything is for 528 to 548 eV. The edge is where the cross-section first reaches 0.25 Mb, the mean energy is weighted by it, and a peak is a maximum that stands out by 3% of the highest. An initial-state shift is the depth of r²SCAN's 1s level with no hole, less the mean in the perfect cell. For that, the levels of the half of the atoms that lie furthest from the defect are aligned with the perfect cell's. The O is the hydroxyl's, or at a vacancy the one within 4 Å whose level the vacancy changes most, up or down. It's compared with the O at the same site of the perfect film. A film's spectrum would be the mean over all its O. In, Ga and Zn count as bonded to O within 2.65, 2.35 and 2.5 Å, and to H within 2.45, 2.2 and 2.25, and H to O within 1.3.", "film's_making": "The film is modelled by 8 cubic, periodic and stoichiometric cells of 168 atoms, with no surface and no hydrogen of their own. A learned potential cooled each from a melt, at 10 K/ps from 1,900 to 700 K, at no pressure. r²SCAN relaxed the cells to zero pressure, though a cube keeps a shear stress of about 1 GPa, and aged them: it put a vacancy (neutral, and +2) or a proton at each O, or a hydride beside each metal atom, relaxed, undid that and relaxed again, and kept any form that was over 0.04 eV lower with no O–O or metal–metal bond. A wider search can still find lower ones. A sputtered or ALD film isn't made so, and its structure may differ.", "known_errors": "At three sites in r²SCAN with a whole hole, a 3×3×3 mesh in place of the four k-points changed the cross-section by 1% on average, and moved the edge and peaks by at most 0.1 eV, though a faint peak can come or go. No larger cell was tried, and no second code has repeated a spectrum.", "lab_check": "Six measured peaks of crystalline β-Ga₂O₃, In₂O₃ and Mg(OH)₂ were compared with our nearest ones. On the scale that we had fixed beforehand, from the highest peaks of ZnO and MgO, r²SCAN's with a whole hole were 1.0 eV off on average, or 30% of the peaks' spacing, which misses our bar of 15%. That matched different peaks of MgO, so after seeing the spectra we set the scale here on ZnO alone. On it the miss is 0.5 eV (15%) with a whole hole in either functional, which is no fresh test. Half a hole does as well on the oxides, but gives no separate first peak in the hydroxide. The heights weren't checked, and we found no measured spectrum of a film like these or of a defect.", "series": "O K edges: oxygen vacancies in amorphous In–Ga–Zn oxide (In:Ga:Zn = 1:3:2)", "cell": {"name": "cell 7, site 104", "atoms_with_no_defect": "In12 Ga36 Zn24 O96", "side_Å": 12.93, "film's_density_g/cm³": 5.48}, "charge": "0", "metals_about_the_vacant_site_in_the_perfect_film": "Ga2Zn", "atoms_within_4_Å_of_the_defect_or_described_below,_by_their_numbers_in_this_cell,_xyz_in_Å": "the vacant site: 0.00 0.00 0.00; Ga 32: 1.45 -0.73 0.48; Ga 37: 0.82 0.82 -1.23; O 91: 1.85 0.05 2.07; O 76: -0.49 1.89 -2.00; Zn 56: -2.53 -0.34 1.18; O 72: 1.13 -2.56 0.68; O 161: -2.96 0.61 -0.41; O 103: -1.63 0.77 2.50; O 166: 1.40 -0.05 -2.80; O 121: 2.33 1.93 -0.85; Ga 13: -2.20 2.05 -1.22; Ga 42: -1.05 2.42 1.90; O 137: 3.21 -0.71 -0.33; O 108: 0.72 2.81 2.07; O 128: -1.73 3.11 0.27; O 116: -2.67 -2.18 1.48; Zn 66: 2.42 1.98 2.09; Ga 43: 0.66 -3.64 -0.76; Zn 53: 2.72 -1.30 -2.30; O 96: -1.15 -3.59 -0.85", "O": "atom 161", "is": "the most changed O within 4 Å", "neighbours_(and_how_many_O_each_metal_has)": "Ga at 1.82 Å (4 O), Zn at 1.90 Å (4 O), In at 2.18 Å (5 O)", "from_the_defect_Å": 3.05, "in_the_perfect_film": "Ga at 1.83 Å (4 O), Zn at 1.97 Å (4 O), In at 2.08 Å (4 O)", "moved_from_there_Å": 0.18, "initial-state_shift_in_r²SCAN_eV": -0.3, "of_which_the_change_from_the_perfect_film_eV": -0.24, "absorption_in_the_perfect_film": {"cross-section_in_Mb_at_every_0.5_eV_from_528_eV": {"r²SCAN, whole hole": "0.00 0.00 0.00 0.00 0.00 0.01 0.05 0.13 0.21 0.38 0.67 0.83 0.83 0.75 0.71 0.80 1.04 1.20 1.16 0.97 0.86 0.79 0.69 0.56 0.43 0.35 0.32 0.33 0.33 0.33 0.32 0.30 0.29 0.32 0.37 0.38 0.35 0.32 0.33 0.33 0.33", "r²SCAN, half a hole": "0.00 0.00 0.00 0.00 0.00 0.02 0.06 0.15 0.25 0.40 0.57 0.67 0.66 0.62 0.61 0.73 0.97 1.27 1.40 1.31 1.23 1.14 1.01 0.80 0.61 0.51 0.46 0.44 0.43 0.43 0.38 0.34 0.36 0.42 0.46 0.42 0.38 0.38 0.37 0.36 0.38", "LAK, whole hole": "0.00 0.00 0.00 0.00 0.00 0.01 0.06 0.13 0.23 0.44 0.73 0.82 0.78 0.74 0.76 0.85 1.03 1.15 1.07 0.88 0.80 0.74 0.64 0.52 0.41 0.33 0.31 0.33 0.33 0.32 0.32 0.29 0.28 0.31 0.37 0.37 0.34 0.32 0.32 0.31 0.32"}, "peaks_in_eV_(and_Mb)": {"r²SCAN, whole hole": "533.7 (0.84), 536.6 (1.21), 545.3 (0.39)", "r²SCAN, half a hole": "533.6 (0.68), 536.9 (1.40), 545.0 (0.46)", "LAK, whole hole": "533.5 (0.82), 536.6 (1.15), 545.3 (0.38)"}, "edge_eV": {"r²SCAN, whole hole": 532.15, "r²SCAN, half a hole": 531.99, "LAK, whole hole": 532.08}, "mean_energy_eV": {"r²SCAN, whole hole": 538.4, "r²SCAN, half a hole": 538.79, "LAK, whole hole": 538.32}}, "absorption_with_the_defect": {"cross-section_in_Mb_at_every_0.5_eV_from_528_eV": {"r²SCAN, whole hole": "0.00 0.00 0.00 0.00 0.00 0.00 0.02 0.08 0.24 0.56 0.84 0.87 0.80 0.74 0.67 0.74 0.93 0.98 0.90 0.88 0.87 0.76 0.64 0.61 0.57 0.49 0.42 0.39 0.36 0.34 0.35 0.34 0.35 0.36 0.35 0.34 0.33 0.32 0.31 0.29 0.29", "r²SCAN, half a hole": "0.00 0.00 0.00 0.00 0.00 0.01 0.05 0.12 0.27 0.51 0.71 0.75 0.70 0.66 0.62 0.72 0.93 1.07 1.11 1.19 1.15 0.95 0.86 0.84 0.79 0.68 0.57 0.50 0.47 0.45 0.43 0.42 0.44 0.44 0.42 0.40 0.39 0.37 0.34 0.32 0.31", "LAK, whole hole": "0.00 0.00 0.00 0.00 0.00 0.01 0.03 0.10 0.31 0.67 0.88 0.83 0.74 0.71 0.69 0.77 0.90 0.93 0.85 0.84 0.81 0.70 0.61 0.59 0.55 0.48 0.42 0.38 0.34 0.33 0.34 0.34 0.34 0.34 0.34 0.33 0.32 0.31 0.29 0.28 0.28"}, "peaks_in_eV_(and_Mb)": {"r²SCAN, whole hole": "533.3 (0.88), 536.3 (0.99)", "r²SCAN, half a hole": "533.3 (0.75), 537.7 (1.20)", "LAK, whole hole": "533.1 (0.88), 536.3 (0.94)"}, "edge_eV": {"r²SCAN, whole hole": 532.01, "r²SCAN, half a hole": 531.94, "LAK, whole hole": 531.9}, "mean_energy_eV": {"r²SCAN, whole hole": 538.42, "r²SCAN, half a hole": 538.8, "LAK, whole hole": 538.33}}, "change_from_the_perfect_film_eV": {"edge": {"r²SCAN, whole hole": -0.14, "r²SCAN, half a hole": -0.05, "LAK, whole hole": -0.18}, "mean energy": {"r²SCAN, whole hole": 0.03, "r²SCAN, half a hole": 0.01, "LAK, whole hole": 0.02}}, "run_times": ["r²SCAN ground state, with core levels and field gradients, in VASP, 2 runs (167 to 168 atoms): 725 to 778 s each on 16 vCPUs (AMD EPYC, Intel Xeon).", "r²SCAN single point with a core hole, and its absorption at that density, in VASP, 2 runs (167 to 168 atoms): 2,122 to 3,128 s each on 16 vCPUs (AMD EPYC).", "r²SCAN single point with half a core hole, and its absorption at that density, in VASP, 2 runs (167 to 168 atoms): 2,604 to 2,999 s each on 16 vCPUs (AMD EPYC, Intel Xeon).", "LAK single point with a core hole, and its absorption at that density, in VASP, 2 runs (167 to 168 atoms): 2,540 to 2,785 s each on 16 vCPUs (AMD EPYC).", "LAK ground state, with core levels and field gradients, in VASP, 2 runs (167 to 168 atoms): 734 to 773 s each on 16 vCPUs (AMD EPYC, Intel Xeon)."]}